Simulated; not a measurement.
{"guest": "In", "face": "Al(111)", "about": "In in place of Al, from the face inwards. That bears on whether it gathers at the face of a growing film of Al, or is buried in it.", "method": "Plane-wave PAW DFT in VASP 6.6.1, with its usual datasets at 450 eV. rev-vdW-DF2 made the structures, from the proposals of the learned potential PET-MAD. RPBE, BEEF-vdW and r²SCAN+rVV10 are single points on those, with all lengths scaled to each one's own lattice. The face is an ideal one, in a small cell with no other defect, and energies are electronic unless they say otherwise. The slab is Al42, 11.7 Å thick with its lowest 14 atoms held, in a cell of 0.49 nm² by 25.2 Å. Its k-mesh is 3×3 for structures and 7×7 for energies, which are extrapolated from a Gaussian smearing of 0.2 eV, and have a dipole correction. The slab's runs have no spin, and each state was tested for a magnet from one start in rev-vdW-DF2. Against rev-vdW-DF2's, lengths are +0.6% in RPBE, -0.4% in BEEF-vdW, -1.3% in r²SCAN+rVV10. The guest is counted from InH3 less 3/2 H2, in the gas, and the atom that it replaces from solid Al.", "search": "One Al atom was replaced in each of 3 of its planes. At each site, PET-MAD relaxed 32 starts up to 1.5 Å off the site, and DFT the lowest one or two that stayed within 2.4 Å of it and left the other atoms on theirs. Any structure in which whole planes of the film had slid was set aside, even if lower, since these values are for the unfaulted film. The guest may be lower between the atoms, on top of the face, or where a neighbour has filled the site, none of which is sought here, and nor is any barrier.", "known_errors": ["Our check against measurements, mostly quoted ones, had only lone atoms in pure metals, with no halogen and only two on a lattice site. It added the interstitials' zero-point energies. For the deepest H's energy against the enthalpy of solution in the bulk, in 14 cases (H), rev-vdW-DF2 was off by a mean 0.11 eV (24% of their mean size), and by 21% in the changes between them, which met our mark. The first figure is 42% in RPBE, 52% in BEEF-vdW and 23% in r²SCAN+rVV10. For the face's state against the deepest, beside the enthalpy of segregation, in 15 cases (C, S, Si and H), rev-vdW-DF2 was off by a mean 0.29 eV (23% of their mean size), and by 56% in the changes between them, which missed our mark. The first figure is 25% in RPBE, 25% in BEEF-vdW and 30% in r²SCAN+rVV10. Those on a lattice site were off by 0.70 eV (50%) and 0.75 eV (79%), against measurements that we had marked beforehand as weak.", "In random samples, the differences between a case's states and tops moved by a mean 0.01 eV (1% of their mean size) and at most 0.10 eV, in 174 cases, with two more k-points each way in rev-vdW-DF2. Lone atoms' formation energies then moved by a mean 0.01 eV (1% of their mean size) and at most 0.14 eV, in 171 cases. The Bader charges' grid wasn't tested.", "Our DFT code, a second code with its own datasets, differed on the energies between states and tops by a mean 0.02 eV (1% of their mean size) and at most 0.14 eV, in 122 cases, and in r²SCAN+rVV10 by a mean 0.02 eV (1% of their mean size) and at most 0.15 eV, in 122 cases. It didn't repeat the formation energies.", "On lattice sites, a larger slab moved those differences in rev-vdW-DF2 by a mean 0.11 eV (13% of their mean size) and at most 0.53 eV, in 18 cases, and the formation energies by a mean 0.09 eV (5% of their mean size) and at most 0.59 eV, in 20 cases.", "Between the atoms, a larger slab moved those differences in rev-vdW-DF2 by a mean 0.08 eV (4% of their mean size) and at most 0.37 eV, in 9 cases, and the formation energies by a mean 0.05 eV (4% of their mean size) and at most 0.20 eV, in 9 cases.", "With three times the starts, on the same potential, 1 of 119 states and 1 of 15 tops were new or over 0.05 eV lower."], "sites": [{"site_under_the_outermost_atoms_Å": 0.0, "the_guest_lies": "in the site", "formation_energy_eV": {"rev-vdW-DF2": -2.16, "RPBE": -1.76, "BEEF-vdW": -2.04, "r²SCAN+rVV10": -2.05, "range": "0.40 eV, 20% of their mean size", "signs": "agree"}, "energy_over_that_at_4.7_Å_eV": {"rev-vdW-DF2": -0.75, "RPBE": -0.85, "BEEF-vdW": -0.93, "r²SCAN+rVV10": -0.82, "range": "0.18 eV, 21% of their mean size", "signs": "agree"}, "in_rev-vdW-DF2": {"move_off_the_site_Å": 0.63, "height_over_the_clean_face's_outermost_atoms_Å": 0.63, "nearest_neighbours_Å": {"Al": [2.97, 2.97, 2.97, 2.98, 2.98, 2.99, 3.43, 3.43, 3.43]}, "bader_charge_e": -0.22, "largest_move_of_a_film_atom_Å": 0.08, "it_and_its_neighbours_Å": "In 0.00 0.00 0.63; Al 2.73 0.95 -0.07; Al -0.54 -2.84 -0.07; Al -2.19 1.89 -0.07; Al 2.18 -1.91 -0.07; Al 0.56 2.85 -0.07; Al -2.75 -0.94 -0.07; Al -1.60 0.30 -2.38; Al 0.54 -1.54 -2.38; Al 1.06 1.23 -2.38"}}, {"site_under_the_outermost_atoms_Å": 2.4, "the_guest_lies": "in the site", "formation_energy_eV": {"rev-vdW-DF2": -1.46, "RPBE": -0.95, "BEEF-vdW": -1.15, "r²SCAN+rVV10": -1.26, "range": "0.51 eV, 42% of their mean size", "signs": "agree"}, "energy_over_that_at_4.7_Å_eV": {"rev-vdW-DF2": -0.04, "RPBE": -0.04, "BEEF-vdW": -0.05, "r²SCAN+rVV10": -0.04, "range": "0.01 eV, of values near zero", "signs": "agree"}, "in_rev-vdW-DF2": {"move_off_the_site_Å": 0.1, "height_over_the_clean_face's_outermost_atoms_Å": -2.29, "nearest_neighbours_Å": {"Al": [2.91, 2.92, 2.92, 2.92, 2.92, 2.92, 2.98, 2.98, 2.98, 2.99, 2.99, 2.99]}, "bader_charge_e": -0.62, "largest_move_of_a_film_atom_Å": 0.18, "it_and_its_neighbours_Å": "In 0.00 0.00 -2.29; Al 0.56 2.86 -2.37; Al -2.76 -0.95 -2.37; Al -2.19 1.92 -2.38; Al 2.76 0.94 -2.38; Al -0.57 -2.86 -2.38; Al 2.20 -1.91 -2.36; Al -0.55 1.59 0.17; Al 1.66 -0.32 0.17; Al -1.10 -1.28 0.17; Al 0.55 -1.60 -4.76; Al 1.10 1.27 -4.76; Al -1.66 0.32 -4.76"}}, {"site_under_the_outermost_atoms_Å": 4.7, "the_guest_lies": "in the site", "formation_energy_eV": {"rev-vdW-DF2": -1.41, "RPBE": -0.92, "BEEF-vdW": -1.1, "r²SCAN+rVV10": -1.22, "range": "0.49 eV, 42% of their mean size", "signs": "agree"}, "in_rev-vdW-DF2": {"move_off_the_site_Å": 0.04, "height_over_the_clean_face's_outermost_atoms_Å": -4.66, "nearest_neighbours_Å": {"Al": [2.91, 2.91, 2.91, 2.91, 2.91, 2.92, 2.94, 2.94, 2.94, 2.99, 2.99, 3.0]}, "bader_charge_e": -0.61, "largest_move_of_a_film_atom_Å": 0.14, "it_and_its_neighbours_Å": "In 0.00 0.00 -4.66; Al -2.76 -0.94 -4.66; Al 2.19 -1.91 -4.66; Al -0.57 -2.86 -4.67; Al 0.56 2.86 -4.66; Al -2.19 1.92 -4.67; Al 2.76 0.94 -4.67; Al 1.69 -0.33 -2.28; Al -0.56 1.62 -2.28; Al -1.13 -1.30 -2.28; Al 0.55 -1.59 -7.14; Al 1.10 1.28 -7.14; Al -1.65 0.32 -7.14"}}], "run_times": ["rev-vdW-DF2 single points on a crystal at several volumes in VASP (1 atoms): 364 s on 16 vCPUs (AMD EPYC).", "RPBE single points on a crystal at several volumes in VASP (1 atoms): 19 s on 16 vCPUs (AMD EPYC).", "BEEF-vdW single points on a crystal at several volumes in VASP (1 atoms): 347 s on 16 vCPUs (AMD EPYC).", "r²SCAN+rVV10 single points on a crystal at several volumes in VASP (1 atoms): 100 s on 16 vCPUs (AMD EPYC).", "a search with the learned potential PET-MAD, 4 runs (42 atoms): 40 to 49 s each on 16 vCPUs (AMD EPYC).", "rev-vdW-DF2 relaxation of a slab in VASP, with the learned potential PET-MAD choosing the steps, 5 runs (42 atoms): 176 to 358 s each on 16 vCPUs (AMD EPYC).", "rev-vdW-DF2 single point on a slab in VASP, with Bader's charges by critic2, 4 runs (42 atoms): 248 to 492 s each on 16 vCPUs (AMD EPYC).", "RPBE, BEEF-vdW and r²SCAN+rVV10 single points on a slab in VASP, 4 runs (42 atoms): 1,180 to 1,411 s each on 16 vCPUs (AMD EPYC, Intel Xeon).", "rev-vdW-DF2 test for spin in VASP, 4 runs (42 atoms): 405 to 1,400 s each on 16 vCPUs (AMD EPYC).", "rev-vdW-DF2 relaxation of a molecule, and its single points in four functionals, in VASP, 2 runs (2 to 4 atoms): 132 to 344 s each on 16 vCPUs (AMD EPYC)."]}